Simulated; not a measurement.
{"formula": "CsNpSe2", "space_group": "P6_3/mmc", "property": "Bader charges", "method": {"name": "r²SCAN+rVV10, with Bader's analysis of the density", "program": "our DFT code", "known_error": "In our tests on over 100 crystals, our DFT code's and VASP's mean charges of an element differed by 0.01 e in the median, and by about 0.3 e at most, in perchlorates, where our DFT code's match a calculation with all the electrons."}, "notes": ["A Bader charge is not an oxidation state: in a salt it's usually smaller, and in an alloy it also counts how the atoms share the space.", "Our own script averages the atoms' charges, and gives any maximum of the density on a bond between two like atoms of a non-metal or metalloid to those atoms.", "The values leave out spin–orbit coupling.", "The remaining notes are on the crystal's structure and ground state.", "A partly filled 5f shell has several states in r²SCAN, and a calculation can end in one that is up to 0.1 eV per atom above the lowest, with another gap and another ranking of the magnetic orders.", "The ground state's moments on neptunium are the spins alone, without the orbital moments that spin–orbit coupling brings. The real moments on neptunium, and their order, may be quite different, or they may vanish.", "r²SCAN puts the filled 5f levels of neptunium too high and the empty ones too low, so the real gap may be much wider than r²SCAN's.", "The ground state's two gaps alone don't show whether spin–orbit coupling has inverted the bands.", "With spin–orbit coupling a gap in r²SCAN+rVV10 is usually too narrow, unless the bands are inverted, so it needn't be nearer the real one than the gap without.", "r²SCAN+rVV10 can choose the wrong magnetic order, or give one to a crystal that really has none."], "caution": "The crystal's structure or ground state is in some doubt; see the notes after the results.", "values": {"mean_charges_e": {"Cs": 0.77, "Np": 1.8, "Se": -1.28}, "mean_basin_volumes_Å3": {"Cs": 38.0, "Np": 22.6, "Se": 37.5}}, "structure": {"cell": {"a": 4.336, "c": 16.654}, "sites": [["Cs", "2c", "1/3", "2/3", 0.25], ["Np", "2a", 0, 0, 0], ["Se", "4f", "1/3", "2/3", 0.5956]], "relaxed_in": "r²SCAN+rVV10", "starting_structure": "a calculated one from the Alexandria database"}, "ground_state": {"method": "r²SCAN+rVV10", "program": "our DFT code", "energy_above_hull_meV_per_atom": 0, "magnetic_order": "ferromagnetic", "kind_of_order_is_decided_in_this_method": false}, "notes_on_the_results": {"notes": ["The remaining notes are on the crystal's structure and ground state.", "The magnetic order is undecided, since the lowest states are too close to rank with confidence.", "The gap depends on the order: in r²SCAN+rVV10 and on the same k-points, another state, with opposed spins and no net moment, has a gap that is 0.16 eV wider.", "A distortion to a lower symmetry shifts atoms by up to 0.01 Å, which is averaged out in the structure that is given."]}, "run_times": {"this_property": ["Our DFT code, r²SCAN+rVV10 single point with Bader charges (8 atoms, 160 k-points, spin-polarised): 71 s on 16 vCPUs (Intel Xeon)."]}}